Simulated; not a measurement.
{"formula": "CaPtGaAl2", "space_group": "I4mm", "property": "relaxed structure and formation energy", "method": {"name": "r²SCAN", "program": "dft", "known_error": "On alloys and other crystals with few anions or none in our tests, it missed measured formation enthalpies by 0.05 eV per atom and volumes by 1.5% on average. Its competing phases and elements may have used any of our builds. Put on one zero, their energies agreed within 0.13 meV per atom in nine of ten, but about one magnetic run in fifty ended in another state."}, "notes": ["A learned potential took the relaxation's first steps, and DFT finished it. No distortion of lower symmetry was looked for, except any that an order of spins or orbitals brings, so the crystal may be unstable against one.", "The values with spin–orbit coupling rest on a further run, with no atom moved. All the others leave it out.", "The hull is built from a list of measured and predicted phases of these elements, in the same method. Most of those were relaxed by a learned potential and then loosely by DFT, which in a few left the potential's cell as it was.", "In our tests the cohesive energies of 22 transition metals missed by 0.4 eV per atom on average, and a compound carries its elements' errors in proportion.", "The states at the Fermi level are averaged over about 0.1 eV.", "The formation energy is relative to fcc Ca, fcc Pt, α-Ga and fcc Al.", "Our list of phases has no other structure of this formula, so none was compared."], "structure": {"cell": {"a": 4.185, "c": 10.963}, "sites": [["Ca", "2a", 0, 0, 0], ["Pt", "2a", 0, 0, 0.373], ["Ga", "2a", 0, 0, 0.6015], ["Al", "4b", 0, 0.5, 0.25]], "relaxed_in": "r²SCAN", "before_relaxation": {"source": "a calculated one from the Open Quantum Materials Database", "space_group": "I4mm", "cell": {"a": 4.192, "c": 11.125}, "sites": [["Ca", "2a", 0, 0, 0], ["Pt", "2a", 0, 0, 0.3751], ["Ga", "2a", 0, 0, 0.6024], ["Al", "4b", 0, 0.5, 0.2511]]}}, "values": {"formation_energy_eV_per_atom": -0.823, "energy_above_hull_meV_per_atom": 38, "cohesive_energy_eV_per_atom": 4.38, "band_gap_eV": 0.0, "states_at_fermi_level_per_eV_per_atom": 0.37, "unenhanced_sommerfeld_coefficient_mJ_per_K2_per_mol_of_atoms": 0.87, "density_g_per_cm3": 6.21, "volume_Å3_per_atom": 19.2, "magnetic_order": "none", "formation_energy_with_spin_orbit_eV_per_atom": -0.815, "band_gap_with_spin_orbit_eV": 0.0, "states_at_fermi_level_with_spin_orbit_per_eV_per_atom": 0.36, "dimensions_of_bonding": 3, "is_polar": true, "nearest_neighbours_Å": {"Pt–Al": 2.49, "Pt–Ga": 2.51, "Ca–Ga": 3.16}, "neighbours": {"Ca": "4 Ga at 3.16 Å, 4 Pt at 3.27 Å and 8 Al at 3.45 Å", "Pt": "4 Al at 2.49 Å, 1 Ga at 2.51 Å and 4 Ca at 3.27 Å", "Ga": "1 Pt at 2.51 Å, 4 Al at 2.65 Å and 4 Ca at 3.16 Å", "Al": "2 Pt at 2.49 Å, 2 Ga at 2.65 Å, 4 Al at 2.96 Å and 4 Ca at 3.45 Å [distorted cuboctahedron]"}, "lowest_mixture_of_other_formulas": [{"formula": "CaPt3Al5", "space_group": "Pnma", "share_of_atoms": 0.386, "formation_energy_eV_per_atom": -1.036, "structure_is_by_analogy": true}, {"formula": "CaGa2", "space_group": "P6_3/mmc", "share_of_atoms": 0.3, "formation_energy_eV_per_atom": -0.601, "structure_is_from": "the Materials Project"}, {"formula": "Ca2Pt3Al9", "space_group": "Cmcm", "share_of_atoms": 0.2, "formation_energy_eV_per_atom": -0.869}, {"formula": "CaPtAl2", "space_group": "Cmcm", "share_of_atoms": 0.114, "formation_energy_eV_per_atom": -0.933, "structure_is_by_analogy": true}], "energy_above_that_mixture_meV_per_atom": 38}, "notes_on_the_results": {"notes": ["No moments survive from a start with parallel spins."]}, "run_times": {"relaxation_and_ground_state": ["The learned potential PET-MAD, first guess at the structure, which DFT may not use (5 atoms): 13 s on 4 vCPUs (AMD EPYC).", "r²SCAN single point, 4 runs (5 atoms): from 6 s (400 k-points, light settings) to 9 s (400 k-points, spin-polarised, light settings) on 4 vCPUs (AMD EPYC), summing to 31 s.", "r²SCAN relaxation, 2 runs (5 atoms, 5 steps): 12 s (400 k-points) and 21 s (864 k-points) on 4 vCPUs (AMD EPYC).", "r²SCAN single point with band energies (5 atoms, 512 k-points, bands at 187 k-points): 12 s on 4 vCPUs (AMD EPYC).", "r²SCAN single point with density of states (5 atoms, 243 k-points, 1,944-point k-mesh for the density of states): 7 s on 4 vCPUs (AMD EPYC).", "r²SCAN+SOC single point with density of states (5 atoms, 243 k-points, 1,944-point k-mesh for the density of states): 14 s on 16 vCPUs (AMD EPYC).", "Together these used 10 vCPU-minutes."]}}